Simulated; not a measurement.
{"formula": "Ba2RhSn2", "space_group": "C2/m", "property": "optical response and colour of a metal", "method": {"name": "r²SCAN", "program": "dft", "known_error": "In our tests on 21 metals, its reflectance near 633 nm missed the measured one by 4 percentage points in the median, but by 19 to 28 in copper, TiN and AuAl₂, and in an earlier test by 38 in VN."}, "notes": ["The spectrum is that of independent particles, without local fields or spin–orbit coupling. The free electrons' damping isn't calculated, but taken as 0.1 eV. The transitions between bands are smeared by 0.1 eV, and their lifetimes, which would smooth peaks and dips, are left out.", "A reflectance is a flat surface's at normal incidence, and the colour is that of its mirror reflection in daylight. They and ε are means over polarisations. The film is free-standing and has that mean ε, and the sunlight is AM1.5G. The sphere is far smaller than the wavelength, and a value for a range is a mean over photon energy.", "The lowest plasmon is taken as the first energy at which ε₁ rises through zero with an ε₂ under 2, or under 5 if that zero is sharp. The strongest peak of energy loss can lie far higher. Over 8 eV ε₁ often grazes zero, so the plasmon can be many eV wide, and another zero could have counted. Its energy hasn't been tested against measurement."], "structure": {"cell": {"a": 12.444, "b": 4.815, "c": 11.955, "beta": 116.6}, "sites": [["Ba", "4i", 0.0139, 0, 0.1619], ["Ba", "4i", 0.1887, 0, 0.6094], ["Rh", "4i", 0.2926, 0, 0.1589], ["Sn", "4i", 0.3008, 0, 0.9371], ["Sn", "4i", 0.4961, 0, 0.6268]], "relaxed_in": "r²SCAN", "starting_structure": "a calculated one from the Open Quantum Materials Database"}, "values": {"unscreened_plasma_energy_of_free_electrons_eV": 2.45, "least_unscreened_plasma_energy_over_polarisations_eV": 1.45, "polarisation_of_plasmon_and_onset": "in the direction in which the crystal conducts best", "lowest_plasmon_eV": 10.5, "interband_onset_eV": null, "reflectance_percent": {"450 nm": 39, "550 nm": 42, "633 nm": 43, "650 nm": 44}, "permittivity_at_633_nm": {"ε1": 1.2, "ε2": 12}, "interband_ε2": {"0.5 eV": 32, "0.75 eV": 24, "1 eV": 23, "1.25 eV": 18, "1.5 eV": 16, "2 eV": 12, "3 eV": 9.0, "5 eV": 5.8}, "colour_CIELAB": {"L*": 71, "a*": 1, "b*": 4, "C*": 4}, "sunlight_absorbed_by_an_opaque_piece_percent": 52, "daylight_through_a_10_nm_film_percent": 40, "width_of_hyperbolic_range_eV": 0.0, "absorption_of_a_small_sphere_in_water_um2_per_um3": {"400 to 700 nm": 22, "700 to 1350 nm": 7.7}, "mean_interband_ε2_from_800_to_2500_nm": 22}, "ground_state": {"method": "r²SCAN", "program": "dft", "energy_above_hull_meV_per_atom": 73, "magnetic_order": "none"}, "notes_on_the_results": {"notes": ["The free electrons' plasma energy is 2.45 eV (3.3 along b, 2.2 nearly perpendicular to the ab plane and 1.4 at 6° from a). The plasmon is given for light polarised in the direction in which the crystal conducts best. That polarisation's ε₁ first rises through zero at 1.96 eV, but with an ε₂ of 9.2 that is too damped to count as a plasmon. The lowest zero that is sharp, or has little loss, is the plasmon at 10.50 eV.", "For light polarised in the direction in which the crystal conducts best, the ε₂ of the transitions between bands is already over 1 at 0.3 eV, the lowest energy that is looked at, so no onset is given. A clear window, in which it stays under 1 just above the plasmon, is looked for only where the plasmon lies under 5 eV.", "At 633 nm, by axis, ε is −1.6 + 13i nearly perpendicular to the ab plane, −0.03 + 9.2i along b and 5.1 + 12i at 4° from a. Depending on the polarisation, the reflectance runs from 41 to 47%, a contrast of 7 points by the unrounded values.", "The absorption of a small sphere of it in water has no strong, clear peak between 0.5 and 5 eV, but rises to 67 μm² per μm³ by 5 eV. The sphere's plasmon needs ε₁ near −3.5 and a small ε₂.", "From 2.75 eV to 5.35 eV, ε₁ is negative for one polarisation and positive for another, and that is the widest of several such stretches. But to count as hyperbolic it has to be larger in size than ε₂ in both, and no such range is 0.05 eV wide. Within that stretch it comes nearest at 4.36 eV, where ε is −1.9 + 6.5i at 8° from a and 1.4 + 5.4i along b."]}, "run_times": {"this_property": ["r²SCAN single point with independent-particle optics (10 atoms, 240 k-points, 183 bands, k·p interpolation between the k-points): 74 s on 16 vCPUs (AMD EPYC)."]}}